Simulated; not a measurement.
{"formula": "Cs2TlBi", "space_group": "P2_1/m", "property": "spin–orbit splittings at the band edges", "method": {"name": "r²SCAN with spin–orbit coupling", "program": "dft", "known_error": "In our tests on 11 semiconductors with no atom heavier than tellurium, r²SCAN's split-off energies were typically 5% under the measured ones (in Carrier and Wei, arXiv:cond-mat/0403409), while its gaps are usually too narrow, and its spin splittings have had only one test against measurement (Sakano et al., arXiv:1205.3005)."}, "notes": ["The bands, and so the gap, were made self-consistent with spin–orbit coupling, with no atom moved.", "The crystal has an inversion, which with time reversal keeps every level twofold, so no band's spins are split.", "Coordinates of k are in the reciprocal axes of the conventional cell.", "The remaining notes are on the crystal's structure and ground state.", "The ground state's two gaps alone don't show whether spin–orbit coupling has inverted the bands.", "Without spin–orbit coupling, the gap in r²SCAN+rVV10 of a compound of Pb, Bi or Po can be far wider than the real one, as it is in PbTe and Bi₂Te₃.", "With spin–orbit coupling a gap in r²SCAN+rVV10 is usually too narrow, unless the bands are inverted, so it needn't be nearer the real one than the gap without."], "caution": "Some of these results are doubtful; see the notes after them.", "values": {"r²SCAN_gap_without_the_coupling_eV": 0.53, "r²SCAN_gap_with_the_coupling_eV": 0.3, "valence_top_at": "near k = (0.21, 0, −0.38)", "conduction_bottom_at": "zone-boundary point k = (0.5, 0, −0.5)", "valence_spin_splitting_meV": 0, "valence_spin_splitting_coefficient_α_eV_Å": 0, "conduction_spin_splitting_meV": 0, "conduction_spin_splitting_coefficient_α_eV_Å": 0}, "structure": {"cell": {"a": 7.804, "b": 4.845, "c": 11.15, "beta": 109.35}, "sites": [["Cs", "2e", 0.2188, 0.25, 0.4272], ["Cs", "2e", 0.7275, 0.25, 0.9244], ["Tl", "2e", 0.6496, 0.25, 0.2817], ["Bi", "2e", 0.1539, 0.25, 0.7819]], "relaxed_in": "r²SCAN+rVV10", "starting_structure": "a calculated one from the Alexandria database"}, "ground_state": {"method": "r²SCAN+rVV10", "program": "dft", "energy_above_hull_meV_per_atom": 33, "magnetic_order": "none"}, "notes_on_the_results": {"notes": ["In so narrow a gap the coupling may have inverted the bands, which this calculation doesn't check.", "Without the coupling, neither edge is a threefold level that lies clear of the other bands, so no split-off energy is given.", "The remaining notes are on the crystal's structure and ground state.", "The crystal lies 33 meV per atom above another structure of this formula, one built by analogy with a form of K₂SnBi, in space group Pbcm."]}, "run_times": {"this_property": ["r²SCAN single point, 2 runs (8 atoms): 9 s (24 k-points) and 22 s (96 k-points) on 4 vCPUs (Intel Xeon).", "r²SCAN single point with band energies (8 atoms, 60 k-points, bands at 113 k-points): 14 s on 16 vCPUs (Intel Xeon).", "r²SCAN single point with band energies, 2 runs (8 atoms, 60 k-points): 27 s (bands at 26 k-points) and 35 s (bands at 48 k-points) on 4 vCPUs (Intel Xeon).", "r²SCAN+SOC single point with band energies (8 atoms, 36 k-points, with a search for the band edges over many further k-points): 16 s on 16 vCPUs (Intel Xeon).", "Together these used 14 vCPU-minutes."]}}